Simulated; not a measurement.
{"property": "formation energy and charge levels of a defect in a 2D semiconductor or insulator", "host": "monolayer SnO (litharge type)", "formula": "SnO", "defect": "an adatom of Cl", "symbol": "Cl_ad", "series": ["Adatoms on monolayer SnO, with what is put in changing", "Monolayers with Cl as an adatom, with the host changing"], "method": "Plane-wave PAW DFT in our DFT code, on a free-standing monolayer that repeats only in its plane, with no symmetry and no vibrations. r²SCAN+rVV10 made 83 rough relaxations in a cell of 64 sites at one k-point, from different sites, remade bonds, random moves and net spins, and from the lowest neutral shapes among 120 relaxations in the learned potential PET-MAD and in another. r²SCAN+rVV10 relaxed the lowest few at each charge in the main cell of 100 sites at Γ, and HSE06, which has no dispersion here, relaxed the lowest few of those, and each charge's shape at the next. r²SCAN+rVV10 also tried HSE06's lowest. rev-vdW-DF2 relaxed only r²SCAN+rVV10's lowest, or failing that HSE06's. Each of these three functionals has its own lattice, which is held. Forces were brought under 0.025 eV/Å. The charges from −2 to +2 were tried. The screened hybrid is a single point on HSE06's structure. It is r²SCAN with a share of exact exchange that follows the sheet's calculated screening, from 21% at short range to 100% at long range. Spin–orbit coupling is only in the values that name it, which are single points with any moment along the normal. Each listed charge's lowest state in the main cell was tested by our DFT code's search for lower electronic states. A charged cell is corrected to a lone defect by our own form of the dielectric-slab correction (after Komsa and others, Phys. Rev. X 4, 031044), with r²SCAN+rVV10's static polarisabilities and the far atoms' potentials.", "lab_check_and_known_error": "This kind missed its lab check for levels, sites and ionisation energies, and passed it for the type of doping. The levels were measured by tunnelling in Mo and W dichalcogenides on substrates, while these sheets are free, and are themselves uncertain by 0.1 to 0.35 eV. With spin–orbit shifts added, HSE06's one-electron levels missed 21 measured depths by 0.30 eV on average (14% of the gap, against a mark of 10%), mostly by being shallower, and ordered 87% of clearly different pairs rightly. Its charge transition levels missed 12 by 0.29 eV (15%), the screened hybrid's by 0.27 (14%), and both ordered only 55% rightly. HSE06 had the measured type of doping in 24 of 26 cases, and the site, shape or spin in 10 of 14, some of them measured on thicker crystals, and two hosts' ionisation energies missed by 3% on average. Before doubtful measurements were set aside those were 25 of 29, 10 of 15 and, for three hosts, 6%. No formation energy was checked against a measurement. In r²SCAN+rVV10, and mostly in Mo and W dichalcogenides, a cell about twice as large moved formation energies and levels by 0.02 eV on average (under 1% of the mean energy or gap), though a shallow carrier's can move by 0.2. In that functional VASP repeated 49 formation energies to 0.02 eV on average (0.7% of their mean size), and 99 levels to under 0.01 eV (0.3% of the gap). In 59 cases from across this kind, a search with three times the starts found an HSE06 state that was over 0.1 eV lower (4% of a typical gap) at 10 of 195 charges, by up to 0.85 eV, though at none in a Mo or W dichalcogenide.", "definitions": "A defect counts as named while its guests stay near their sites and no other atom leaves its own by most of a bond. Other defects of the same atoms, such as swaps, weren't searched in full. Charge transition levels are thermodynamic, between the lowest shapes and spins found at each charge, and include the weakly screened energy of charging a sheet in vacuum. Of the band gaps, only the screened hybrid's and G₀W₀'s have that energy too, so a level just beyond another method's edge (a negative depth) can be inside a free sheet's gap. The screened hybrid's depths can be a few tenths of an eV too large, as its gap is mostly wider than G₀W₀'s and lacks spin–orbit coupling. A substrate or a dielectric would narrow the gap, and make donors and acceptors shallower. A carrier spreads over the cell if its mean weight on the outer half of the atoms is over 60% of that on all. A charge that is only such a carrier isn't counted, and a method that doesn't hold a charge has no value for its levels. A defect that is positive at mid-gap acts as a donor, and one that is negative as an acceptor, while a neutral one may still be a deep trap. There two charges are given where a level lies within 0.1 eV, and a neutral defect's spread carrier counts as given up. The screening length is 2π times the in-plane polarisability. One-electron levels are Kohn–Sham eigenvalues above that method's valence band, aligned by the far atoms with no charge correction. They're among the ten bands on either side of the last filled one, less those that spread over the cell. Without spin or spin–orbit coupling each holds two electrons. HSE06's solid reservoirs have r²SCAN+rVV10's cells, which are scaled to its own minimum unless they hold layers, chains or molecules. In a limit that is rich in one of the host's elements, the monolayer sets the other's, and no further compound is considered. A method in which the monolayer is unstable against its elements has no such limits. Heights count from the bent sheet, and nearest atoms are in Å from the defect's middle, with z along the normal. Moments are Hirshfeld's. A small v is a vacancy.", "notes": ["The defects' structures include a slight distortion of the whole sheet.", "Cl_ad(-1) is counted, in r²SCAN+rVV10 and the runs that start from it, with another shape. There: One Cl lies 1.56 Å beyond the sheet's outer plane of atoms, in line with a site of Sn on the sheet's far side along the normal, with 4 Sn at 2.97, 3.08 (×2) and 3.15 Å. The sheet bends by 0.2 Å across the cell.", "Cl_ad(-2) fits the model of its charge poorly, so its correction is less sure.", "At the charge +2, r²SCAN+rVV10 didn't hold a further hole at the defect.", "In the screened hybrid the charge -2 isn't listed as stable, since it's the lowest only at Fermi levels where the perfect sheet itself traps carriers, or within 0.05 eV of those."], "host_values": {"lattice_constants_Å": {"HSE06": [3.778], "r²SCAN+rVV10": [3.755], "rev-vdW-DF2": [3.815]}, "bonds_in_HSE06_Å": {"Sn–O": [2.22]}, "band_gap_eV": {"HSE06": 3.99, "screened hybrid": 5.62, "r²SCAN+rVV10": 3.42, "rev-vdW-DF2": 3.05, "r²SCAN+rVV10 with spin–orbit coupling": 3.41, "G₀W₀ from r²SCAN, on HSE06's structure": 5.5}, "valence_band_from_the_vacuum_eV": {"HSE06": -6.1, "screened hybrid": -7.05, "r²SCAN+rVV10": -5.85, "rev-vdW-DF2": -5.58, "r²SCAN+rVV10 with spin–orbit coupling": -5.86}, "static_screening_length_in_r²SCAN+rVV10_Å": 35.6, "carriers_trapped_by_the_perfect_sheet": {"about": "In the same cells and methods, the sheet with no defect was searched for a pair of holes or of electrons that traps itself, from joined atoms and broken bonds, and in HSE06 for a single carrier, from a few distortions. A positive depth means that they are lower trapped than in the band, and a negative one that the state is metastable. No barrier to trapping was calculated, and none of this was checked against a measurement.", "states": [{"carriers": "an electron", "structure_in_HSE06": "Of the host's atoms, these have drawn apart: O–Sn from 2.22 to 3.40 Å (×2). The sheet bends by 0.2 Å across the cell. The largest moment is 0.62 μB, on Sn.", "transition": "(0/-1)", "below_the_conduction_band_eV": {"HSE06": 0.28, "screened hybrid": 0.99}}, {"carriers": "two electrons", "structure_in_HSE06": "Of the host's atoms, these have drawn together: Sn–Sn from 3.78 to 2.96 Å. Of the host's atoms, these have drawn apart: O–Sn from 2.22 to 3.37 Å (×2) and O–Sn from 2.22 to 3.41 Å (×2). The sheet bends by 0.2 Å across the cell.", "transition": "(0/-2)", "below_the_conduction_band_eV": {"HSE06": 0.14, "screened hybrid": 0.84, "r²SCAN+rVV10": -0.21}}, {"carriers": "a hole", "structure_in_HSE06": "No bond is made or broken. The largest moment is 0.52 μB, on Sn.", "transition": "(+1/0)", "above_the_valence_band_eV": {"HSE06": 0.01, "screened hybrid": 0.78}}, {"carriers": "two holes", "structure_in_HSE06": "One O lies 0.25 Å from the sheet's middle plane, with 1 O at 1.45 Å and 2 Sn at 2.18 and 2.20 Å. A site of O is empty, and around it Sn–Sn is 3.74, 3.85, 3.89, 4.02, 4.16 and 4.33 Å, against 3.54 and 3.78 Å in the perfect sheet. Of the host's atoms, these have drawn apart: O–Sn from 2.22 to 2.68 Å and O–Sn from 2.22 to 2.90 Å. The sheet bends by 0.3 Å across the cell.", "transition": "(+2/0)", "above_the_valence_band_eV": {"HSE06": -1.02, "screened hybrid": -0.39, "r²SCAN+rVV10": -1.55}}]}, "formation_energy_eV_per_formula_unit": {"HSE06": -2.35, "r²SCAN+rVV10": -2.63, "rev-vdW-DF2": -2.62}}, "formation_energy_when_neutral_eV": {"from Cl₂ gas": {"HSE06": -0.53, "r²SCAN+rVV10": -0.79, "rev-vdW-DF2": -0.66}}, "energy_released_as_the_free_neutral_atom_joins_the_sheet_eV": {"HSE06": 1.84, "r²SCAN+rVV10": 2.1, "rev-vdW-DF2": 2.07}, "charge_with_the_Fermi_level_at_mid_gap": {"HSE06": "-1", "screened hybrid": "-1", "r²SCAN+rVV10": "-1", "rev-vdW-DF2": "-1"}, "charges_stable_within_the_gap": {"HSE06": [1, -1], "screened hybrid": [1, -1]}, "charge_transition_levels": [{"transition": "(+1/0)", "from_the_vacuum_eV": {"HSE06": -4.15, "screened hybrid": -4.29, "r²SCAN+rVV10": -4.45, "rev-vdW-DF2": -4.38, "r²SCAN+rVV10 with spin–orbit coupling": -4.45}, "above_the_valence_band_eV": {"HSE06": 1.95, "screened hybrid": 2.76, "r²SCAN+rVV10": 1.41, "rev-vdW-DF2": 1.2, "r²SCAN+rVV10 with spin–orbit coupling": 1.41}, "below_the_conduction_band_eV": {"HSE06": 2.04, "screened hybrid": 2.86, "r²SCAN+rVV10": 2.01, "rev-vdW-DF2": 1.85, "r²SCAN+rVV10 with spin–orbit coupling": 2.0}, "notes_on_the_results": {"caution": ["In HSE06 the charge 0 is never the lowest (negative U)."]}}, {"transition": "(0/-1)", "from_the_vacuum_eV": {"HSE06": -4.77, "screened hybrid": -4.87, "r²SCAN+rVV10": -4.78, "rev-vdW-DF2": -4.76, "r²SCAN+rVV10 with spin–orbit coupling": -4.78}, "above_the_valence_band_eV": {"HSE06": 1.33, "screened hybrid": 2.19, "r²SCAN+rVV10": 1.08, "rev-vdW-DF2": 0.82, "r²SCAN+rVV10 with spin–orbit coupling": 1.08}, "below_the_conduction_band_eV": {"HSE06": 2.66, "screened hybrid": 3.43, "r²SCAN+rVV10": 2.34, "rev-vdW-DF2": 2.22, "r²SCAN+rVV10 with spin–orbit coupling": 2.33}, "notes_on_the_results": {"caution": ["At the charge -1, r²SCAN+rVV10 has another shape or spin than HSE06, and rev-vdW-DF2 starts from that. In HSE06 the charge 0 is never the lowest (negative U)."]}}, {"transition": "(-1/-2)", "caution": "Some of these results are doubtful; see the notes after them.", "from_the_vacuum_eV": {"HSE06": -1.66, "screened hybrid": -1.71, "r²SCAN+rVV10": -1.8, "rev-vdW-DF2": -1.68, "r²SCAN+rVV10 with spin–orbit coupling": -1.82}, "above_the_valence_band_eV": {"HSE06": 4.44, "screened hybrid": 5.34, "r²SCAN+rVV10": 4.05, "rev-vdW-DF2": 3.9, "r²SCAN+rVV10 with spin–orbit coupling": 4.04}, "below_the_conduction_band_eV": {"HSE06": -0.45, "screened hybrid": 0.28, "r²SCAN+rVV10": -0.63, "rev-vdW-DF2": -0.85, "r²SCAN+rVV10 with spin–orbit coupling": -0.63}, "notes_on_the_results": {"caution": ["In HSE06 and the screened hybrid the perfect sheet's own level for trapped electrons is deeper than this one or within 0.2 eV of it, so in this step the defect holds them little better, if at all. In rev-vdW-DF2 electrons reach far into the cell's vacuum, so that state may not be bound. At the charge -1, r²SCAN+rVV10 has another shape or spin than HSE06, and rev-vdW-DF2 starts from that."]}}, {"transition": "(+1/-1)", "caution": "Some of these results are doubtful; see the notes after them.", "from_the_vacuum_eV": {"HSE06": -4.46, "screened hybrid": -4.58, "r²SCAN+rVV10": -4.61, "rev-vdW-DF2": -4.57, "r²SCAN+rVV10 with spin–orbit coupling": -4.62}, "above_the_valence_band_eV": {"HSE06": 1.64, "screened hybrid": 2.48, "r²SCAN+rVV10": 1.24, "rev-vdW-DF2": 1.01, "r²SCAN+rVV10 with spin–orbit coupling": 1.24}, "below_the_conduction_band_eV": {"HSE06": 2.35, "screened hybrid": 3.14, "r²SCAN+rVV10": 2.18, "rev-vdW-DF2": 2.04, "r²SCAN+rVV10 with spin–orbit coupling": 2.16}, "notes_on_the_results": {"caution": ["At the charge -1, r²SCAN+rVV10 has another shape or spin than HSE06, and rev-vdW-DF2 starts from that."]}}], "agreement_of_the_methods": "HSE06, r²SCAN+rVV10 and rev-vdW-DF2 agree on the sign of the formation energy from the elements, and span 0.26 eV, or 33% of the largest. HSE06, screened hybrid, r²SCAN+rVV10 and rev-vdW-DF2 agree on its charge at mid-gap. From the vacuum, the 4 functionals' (+1/0) levels span 0.30 eV, or 8% of HSE06's gap. From the vacuum, the 4 functionals' (0/-1) levels span 0.11 eV, or 3% of HSE06's gap. From the vacuum, the 4 functionals' (-1/-2) levels span 0.14 eV, or 4% of HSE06's gap. From the vacuum, the 4 functionals' (+1/-1) levels span 0.15 eV, or 4% of HSE06's gap.", "states": [{"charge": 1, "method": "HSE06", "net_spin_μB": 0, "structure": "One Cl lies 1.87 Å beyond the sheet's outer plane of atoms, in line with a site of Sn along the normal, with 1 Sn at 2.31 Å. The sheet bends by 0.2 Å across the cell.", "Bader_charges_e": ["Cl -0.58"], "one_electron_levels_in_the_gap_eV": {"HSE06": ["3.45: empty, 54% on Sn, 37% on O, 9% on Cl", "3.88 (×2): empty, 71% on Sn, 29% on O", "3.91: empty, 70% on Sn, 29% on O"], "r²SCAN+rVV10 with spin–orbit coupling": ["2.76 (×2): empty", "3.31 (×4): empty"]}, "charge_correction_eV": 0.74, "nearest_atoms": ["Cl 0.00 0.00 2.88", "Sn 0.00 0.00 0.57", "O -0.30 1.88 -0.12", "O 0.30 -1.87 -0.12", "O 1.87 0.30 -0.12", "O -1.87 -0.30 -0.12"]}, {"charge": 0, "method": "HSE06", "net_spin_μB": 1, "structure": "One Cl lies 1.90 Å beyond the sheet's outer plane of atoms, leaning from its nearest atom, with 1 Sn at 2.54 Å.", "largest_moments_μB": ["Sn 0.44", "Cl 0.22", "O 0.11", "O 0.10"], "Bader_charges_e": ["Cl -0.65"], "one_electron_levels_in_the_gap_eV": {"HSE06": ["0.70: up, filled, 50% on Sn, 29% on O, 21% on Cl", "2.34: down, empty, 51% on Sn, 28% on O, 21% on Cl"], "r²SCAN+rVV10 with spin–orbit coupling": ["0.06: filled", "0.52: filled", "1.60: empty"]}, "nearest_atoms": ["Cl 0.00 0.00 3.08", "Sn -1.08 1.09 1.05", "O -1.07 -0.74 0.05", "O 0.82 1.16 0.09", "Sn 2.73 1.06 1.23", "Sn -1.11 -2.76 1.22"], "next_states_found": [{"higher_by_eV": {"HSE06": 0.31}, "net_spin_μB": 1, "structure": "One Cl lies 1.80 Å beyond the sheet's outer plane of atoms, leaning from its nearest atom, with 1 Sn at 2.52 Å. Of the host's atoms, these have drawn apart: O–Sn from 2.22 to 3.02 Å and O–Sn from 2.22 to 3.03 Å. The sheet bends by 0.2 Å across the cell."}]}, {"charge": -1, "method": "HSE06", "net_spin_μB": 0, "structure": "One Cl lies 1.82 Å beyond the sheet's outer plane of atoms, leaning from its nearest atom, with 1 Sn at 2.58 Å. Of the host's atoms, these have drawn apart: O–Sn from 2.22 to 2.91 Å (×2). The sheet bends by 0.2 Å across the cell.", "Bader_charges_e": ["Cl -0.75"], "one_electron_levels_in_the_gap_eV": {"HSE06": ["0.03 (×2): filled, 60% on Sn, 38% on O", "0.08: filled, 59% on Sn, 37% on O", "0.12: filled, 58% on Sn, 38% on O", "0.19: filled, 60% on Sn, 39% on O", "3.98: empty, 70% on Sn, 29% on O"], "r²SCAN+rVV10 with spin–orbit coupling": ["0.04 (×6): filled", "0.08 (×2): filled", "0.28 (×4): filled"]}, "charge_correction_eV": 0.77, "nearest_atoms": ["Cl 0.00 0.00 3.18", "Sn -1.45 1.45 1.62", "O 0.29 1.66 0.40", "O -1.66 -0.29 0.40", "Sn -1.54 -2.36 1.38", "Sn 2.36 1.54 1.38"]}, {"charge": -2, "method": "HSE06", "net_spin_μB": 1, "structure": "One O lies 0.83 Å along the normal and 0.60 Å sideways from a site of O, with 3 Sn at 2.10 (×2) and 2.13 Å. From it, that site's other neighbours are 1 Sn at 3.19 Å. One Cl lies 1.92 Å beyond the sheet's outer plane of atoms, leaning from its nearest atom, with 1 Sn at 2.59 Å. Of the host's atoms, these have drawn apart: O–Sn from 2.22 to 2.83 Å and O–Sn from 2.22 to 2.98 Å. The sheet bends by 0.3 Å across the cell.", "largest_moments_μB": ["Sn 0.44", "Sn 0.22"], "Bader_charges_e": ["O -1.36", "Cl -0.76"], "one_electron_levels_in_the_gap_eV": {"HSE06": ["2.47: up, filled, 74% on Sn, 25% on O", "0.05: down, filled, 59% on Sn, 39% on O", "3.60: down, empty, 74% on Sn, 26% on O"], "r²SCAN+rVV10 with spin–orbit coupling": ["0.05 (×2): filled", "0.10 (×3): filled", "2.29: filled", "3.12: empty"]}, "charge_correction_eV": 2.92, "nearest_atoms": ["O 2.63 1.66 0.88", "Cl -5.31 -3.92 3.28", "Sn 2.65 0.57 -0.95", "Sn 0.64 2.14 1.34", "Sn 4.62 2.17 1.34", "Sn 2.62 3.92 -1.37", "O 4.41 3.83 -0.05", "O 0.81 3.83 -0.02", "Sn -6.70 -5.36 1.64", "O 0.52 0.36 0.04", "O 4.76 0.46 -0.01", "O 2.71 -1.40 0.25", "O -6.88 -3.61 0.43", "O -4.95 -5.58 0.43", "Sn -2.90 -5.39 1.40"], "next_states_found": [{"higher_by_eV": {"HSE06": 0.06}, "net_spin_μB": 1, "structure": "One Cl lies 1.74 Å beyond the sheet's outer plane of atoms, leaning from its nearest atom, with 1 Sn at 2.73 Å. Of the host's atoms, these have drawn apart: O–Sn from 2.22 to 3.27 Å and O–Sn from 2.22 to 3.55 Å. The sheet bends by 0.2 Å across the cell."}]}], "lowest_neutral_shapes_of_the_search": [{"method": "r²SCAN+rVV10, roughly, in the small cell", "above_the_lowest_eV": 0.0, "net_spin_μB": 1, "structure": "One Cl lies 1.82 Å beyond the sheet's outer plane of atoms, leaning from its nearest atom, with 1 Sn at 2.55 Å."}, {"method": "r²SCAN+rVV10, roughly, in the small cell", "above_the_lowest_eV": 0.73, "net_spin_μB": 1, "structure": "One Sn lies 0.76 Å outwards and 0.65 Å sideways from a site of Sn, with 2 O at 2.09 and 2.11 Å and 1 Cl at 2.63 Å. From it, that site's other neighbours are 2 O at 3.64 and 3.80 Å. One Cl lies 1.33 Å beyond the sheet's outer plane of atoms, bridging two atoms, with 2 Sn at 2.63 and 2.76 Å. The sheet bends by 0.2 Å across the cell."}], "run_times": ["r²SCAN+rVV10 single point in our DFT code (64 atoms): 26 s on 4 vCPUs (AMD EPYC).", "r²SCAN+rVV10 rough relaxations of the search, up to eight in turn, in our DFT code, 16 runs (65 atoms): 140 to 6,899 s each on 4 vCPUs (AMD EPYC, Intel Xeon).", "relaxations with a learned potential, and not DFT (65 atoms): 11 s on one shared H100.", "relaxations with the learned potential PET-MAD, and not DFT (65 atoms): 174 s on 16 vCPUs (AMD EPYC).", "r²SCAN+rVV10 single point in our DFT code, 6 runs (100 to 101 atoms): 32 to 67 s each on 16 vCPUs (AMD EPYC, Intel Xeon).", "r²SCAN+rVV10 relaxation in our DFT code, 10 runs (101 atoms): 88 to 1,652 s each on 16 vCPUs (AMD EPYC, Intel Xeon).", "HSE06 single point in our DFT code (100 atoms): 16 s on one H200.", "HSE06 relaxation in our DFT code, 15 runs (101 atoms): 18 to 56 s each on one H100.", "HSE06 search for a lower electronic state in our DFT code, 5 runs (101 atoms): 38 to 43 s each on one H100.", "r²SCAN+rVV10 search for a lower electronic state in our DFT code, 4 runs (101 atoms): 114 to 211 s each on 16 vCPUs (AMD EPYC, Intel Xeon).", "screened hybrid single point in our DFT code (100 atoms): 31 s on one H200.", "screened hybrid single point with a search for a lower electronic state in our DFT code, 4 runs (101 atoms): 41 to 122 s each on one H100.", "rev-vdW-DF2 single point in our DFT code (100 atoms): 28 s on 16 vCPUs (AMD EPYC).", "rev-vdW-DF2 relaxation with a search for a lower electronic state in our DFT code, 4 runs (101 atoms): 112 to 737 s each on 16 vCPUs (AMD EPYC, Intel Xeon).", "r²SCAN+rVV10 spin–orbit single point in our DFT code (100 atoms): 14 s on one H100.", "r²SCAN+rVV10 spin–orbit single point with a search for a lower electronic state in our DFT code, 4 runs (101 atoms): 12 to 28 s each on one H100."]}